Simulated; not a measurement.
{"formula": "Ca4Al6O12(SO4)", "space_group": "I-43m", "property": "relaxed structure and formation energy", "method": {"name": "r²SCAN", "program": "dft", "known_error": "On oxides and halides in our tests, it missed measured formation enthalpies by 0.07 eV per atom and volumes by 1% on average. Its competing phases and elements may have used one too. Put on one zero, their energies agreed within 0.13 meV per atom in nine of ten, but about one magnetic run in fifty ended in another state."}, "notes": ["A learned potential took the relaxation's first steps, and DFT finished it. No distortion of lower symmetry was looked for, except any that an order of spins or orbitals brings, so the crystal may be unstable against one.", "The hull is built from a list of measured and predicted phases of these elements, in the same method. Most of those were relaxed by a learned potential and then loosely by DFT, which in a few left the potential's cell as it was.", "A label such as O1 counts that element's sites, in the structure's order.", "The formation energy is relative to fcc Ca, fcc Al, orthorhombic S₈ and O₂ molecules.", "The relaxed crystal is itself among the listed phases, one from the Materials Project.", "The gap in r²SCAN is typically 20 to 30% too narrow, by our tests."], "values": {"formation_energy_eV_per_atom": -3.081, "energy_above_hull_meV_per_atom": 37, "cohesive_energy_eV_per_atom": 5.98, "band_gap_eV": 5.41, "gap_is_direct": false, "least_direct_gap_eV": 5.5, "density_g_per_cm3": 2.7, "volume_Å3_per_atom": 13.88, "magnetic_order": "none", "dimensions_of_bonding": 3, "is_polar": false, "nearest_neighbours_Å": {"S–O": 1.48, "Al–O": 1.75, "Ca–O": 2.26}, "neighbours": {"Ca": "6 O (3 at 2.26 and 3 at 2.82 Å) [3 more O at 3.17 Å]", "Al": "4 O at 1.75 Å [AlO₄ tetrahedron, angles 107 to 115°]", "S": "4 O at 1.48 Å", "O1": "1 S at 1.48 Å and 3 Ca at 2.82 Å", "O2": "2 Al at 1.75 Å (133° apart) and 1 Ca at 2.26 Å"}, "shortest_distances_of_other_pairs_Å": {"Ca–S": 2.95, "Al–Al": 3.21, "Ca–Al": 3.36}, "lowest_mixture_of_other_formulas": [{"formula": "CaAl2O4", "space_group": "P2_1/m", "share_of_atoms": 0.778, "formation_energy_eV_per_atom": -3.327, "structure_is_from": "the Materials Project"}, {"formula": "CaSO4", "space_group": "Cmcm", "share_of_atoms": 0.222, "formation_energy_eV_per_atom": -2.392, "structure_is_from": "the Materials Project"}], "energy_above_that_mixture_meV_per_atom": 37}, "measured": ["Measured on Ca4Al6(SO4)O12 (ye'elimite, I4132): density 2.61 g/cm³ (from unit cell, X-ray).", "Measured on Ca4Al6SO16 (cubic): density 2.61 g/cm³.", "Measured on Ca4Al6O12(SO4) (mainly orthorhombic ye'elimite with minor cubic polymorph, Pcc2): formation enthalpy -8524 kJ/mol, or -3.272 eV/atom (powder, 298.15 K).", "Measured on Ca4Al6O12(SO4) (mainly orthorhombic ye'elimite with minor cubic polymorph, Pcc2): formation enthalpy -8524 kJ/mol (powder, 298.15 K).", "Measured on Ca4Al6SO16 (I23): volume 14.37 Å³/atom (diffraction)."], "structure": {"cell": {"a": 9.083}, "sites": [["Ca", "8c", 0.1873, 0.1873, 0.1873], ["Al", "12d", 0.25, 0.5, 0], ["S", "2a", 0, 0, 0], ["O", "8c", 0.4058, 0.4058, 0.4058], ["O", "24g", 0.1463, 0.1463, 0.4289]], "relaxed_in": "r²SCAN", "before_relaxation": {"source": "a calculated one from the Materials Project", "space_group": "I-43m", "cell": {"a": 9.176}, "sites": [["Ca", "8c", 0.1882, 0.1882, 0.1882], ["Al", "12d", 0.25, 0.5, 0], ["S", "2a", 0, 0, 0], ["O", "8c", 0.406, 0.406, 0.406], ["O", "24g", 0.1463, 0.1463, 0.429]]}}, "notes_on_the_results": {"notes": ["Through its 6 O, Ca shares a face with 1 S, edges with 3 Ca, and corners with 6 Al. Through its 4 O, Al shares corners with 4 Ca and 4 Al (Al–O–Al 133°). Through its 4 O, S shares faces with 4 Ca.", "Another structure of this formula, one from the Materials Project in space group Aem2, lies 28 meV per atom below the crystal. That structure has a formation energy of −3.109 eV per atom and 14.3 Å³ per atom, and is listed with 108 atoms in its primitive cell. On its own mesh of k-points, that structure's gap is 5.1 eV in r²SCAN.", "No moments survive from a start with parallel spins.", "The band gap is indirect, from H to Γ. The least direct gap lies at Γ."]}, "run_times": {"relaxation_and_ground_state": ["The learned potential PET-MAD, first guess at the structure, which DFT may not use (27 atoms): 18 s on 4 vCPUs (AMD EPYC).", "r²SCAN single point, 2 runs (27 atoms): 20 s (5×5×5 k-mesh) and 22 s (3×3×3 k-mesh, spin-polarised) on 4 vCPUs (AMD EPYC).", "r²SCAN relaxation (27 atoms, 3×3×3 k-mesh, 5 steps): 17 s on 4 vCPUs (AMD EPYC).", "r²SCAN single point with band energies, 2 runs (27 atoms, 3×3×3 k-mesh): 15 s (bands at 4 k-points) and 27 s (bands at 20 k-points) on 4 vCPUs (AMD EPYC).", "Together these used 7.9 vCPU-minutes."]}}